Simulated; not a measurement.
{"property": "core-level binding energies and their shifts (XPS)", "surface": "α-cristobalite SiO₂(101) with 2.4 OSiMe₃ and 2.4 OH per nm²", "species": "AlMe3 (trimethylaluminium), adsorbed whole. Its Al is bonded to 1 O of the surface.", "structure_from": "r²SCAN+rVV10 in our DFT code relaxed it, after a search with a learned potential. It's the lowest structure found in which the adsorbate stays whole, and its reactions, which may lead lower, weren't searched for. In that functional it lies at -0.98 eV from the clean slab and the free adsorbate.", "series": ["Core levels after adsorption of the methylaluminium chlorides on α-cristobalite SiO₂(101) with 2.4 OSiMe₃ and 2.4 OH per nm², changing the number of Cl", "Core levels after adsorption of compounds of Al on α-cristobalite SiO₂(101) with 2.4 OSiMe₃ and 2.4 OH per nm², changing the ligands", "Core levels after adsorption of the compounds MMe3 on α-cristobalite SiO₂(101) with 2.4 OSiMe₃ and 2.4 OH per nm², changing the central atom M", "Core levels after adsorption of AlMe3 on the metals, nitrides and oxides that meet in selective deposition, changing the surface", "Core levels after adsorption of AlMe3 on α-cristobalite SiO₂(101), changing how the surface is ended"], "slab": "The slab was cut from the bulk crystal, with two sheets of tetrahedra. Its lowest layers are held at the bulk's places, and their cut bonds are capped with H. Its top was annealed with the learned potential PET-MAD-S 1.6, and r²SCAN+rVV10 then chose among several forms. SiMe₃ took the place of H in half of the silanols. Here its cell has 64 O, 36 Si, 57 H, 15 C and Al in all, on 1.63 nm², which makes 0.61 of the added species per nm². The groups are crowded, and this is one of several ways to place them.", "definition": "A binding energy is the energy that takes one electron out of that atom's core shell, with the other electrons relaxed and the nuclei held, as in the main line of an X-ray photoelectron spectrum (XPS). It counts from the clean face's vacuum level, with the substrate's own lines held where they are on the clean face, as spectra are aligned in practice. A measured spectrum counts from the sample's Fermi level, and so lies several eV lower, so it's the distances between the lines here, the substrate's included, that compare with one. A shift is this line less the other, so that a positive one is a higher binding energy. Its initial-state part is the change in the depth of the shell's Kohn–Sham level without a hole, and its final-state part is the rest, which is negative where the hole is better screened. Satellites, multiplets and vibrations are left out.", "method": "Plane-wave PAW DFT in VASP 6.6.1, in r²SCAN, HSE06 and PBEsol, all on that one structure, with a cutoff of 450 eV, real-space projectors, Gaussian smearing of 0.05 eV, the Γ point, and the Coulomb kernel cut off across the vacuum. The PAW files are O, Si_GW, H, C and Al_GW. Each energy is the difference of two self-consistent total energies, with and without the hole (ΔSCF). The hole is spherical and has no spin, and the rest of the core is frozen. The runs have no spin. The electron leaves the slab. Our own classical correction turns the thin slab, with a hole in every cell, into a thick solid with one hole. It treats the hole as a charge in a layered dielectric (after Komsa and Pasquarello, Phys. Rev. Lett. 110, 095505, 2013), whose permittivity is the slab's own answer to a field in r²SCAN. With a hole the bands' fillings are held, with few or no empty bands, so VASP's warnings of too few bands and of their order are expected. The energy is minimised until a step gains under 3 meV, or for at most 16 steps (twice, if those still gain over 30), in PBEsol from the ground state's orbitals, and then in each other functional from the last one's. That aims at the state which grows out of the ground state, though where the hole pulls an empty level down, electrons can drift into it. Charges are Bader's, from critic2, and count the hole's own. They're only a rough guide to a shift, since a hole makes its atom's basin swell, and the border between two atoms of one element moves easily. So a species' gain of Bader electrons overstates what the hole draws from the slab, most of all where its atom is bonded to the surface. A bond here is a distance within about 0.4 Å of the sum of two covalent radii.", "scale": "The calculation gives only differences, so each functional is made to match one measured line of each element, which no shift depends on: Al 2p3/2 at 72.7 eV from the Fermi level in aluminium (as given by Preobrajenski et al., 2021), with HSE06 made to match r²SCAN on AlCl3 gas instead; C 1s at 290.84 eV in CH4 gas (as given by Wang and Chong, 2025); O 1s at 539.9 eV in H2O gas (as given by Ozaki et al., 2016); Si 2p3/2 at 107.1 eV in SiH4 gas (our estimate from the 107.3 eV that Ozaki et al., 2016 give for Si 2p, which we take for the doublet's centre). ", "known_errors": "Our lab check was on OH, water and small molecules on oxides, half of them on TiO₂. r²SCAN missed 14 measured shifts between two lines of one element in one sample by 0.30 eV on average, or 11% of their mean size (HSE06 by 0.31 eV and PBEsol by 0.29 eV), and by 1.1 at most, and had the right sign in 14 of the 14 of 0.2 eV or more. It missed 4 distances between lines of unlike elements by 0.34 eV on average, or 0.16% (HSE06 by 0.26 eV and PBEsol by 0.53 eV), and by 0.5 at most. That met our own marks. It had no case like this one, with such a species on this sort of substrate, so these values' errors may be larger. The scale of Al is set in a metallic crystal, and carries over to other materials less well. On such scales r²SCAN's binding energies of gases were off from measurements by -0.1 to +0.1 eV for Sn, -1.2 to -0.3 eV for Ti, -1.1 to -0.3 eV for Cr, +0.3 to +0.4 eV for Fe and +0.2 to +0.9 eV for Co (at most 0.3%), and no other element was tested. A distance between such a line and another element's has that error too, and shifts between like compounds should be surer. On the molecules by which we chose the PAW files, r²SCAN's shifts differed on average from those of all-electron PySCF, whose whole core relaxes, by 0.15 eV for Al (6%; 6 molecules; 0.09 eV in the final-state part alone), 0.05 eV for C (1%; 10 molecules; 0.03 eV in the final-state part alone), 0.03 eV for O (2%; 8 molecules; 0.05 eV in the final-state part alone) and 0.18 eV for Si (7%; 6 molecules; 0.11 eV in the final-state part alone). In tests on a few insulators and semiconductors, a line moved by 0.03 eV on average and 0.16 at most with the holes twice as far apart, at the same coverage (21 holes, in PBEsol); by 0.03 eV on average and 0.10 at most with a thicker slab (9 holes, in PBEsol); by 0.01 eV on average and 0.08 at most with a finer k-mesh (15 holes, in PBEsol); by 0.03 eV on average and 0.13 at most with a cutoff of 600 eV and exact projectors (9 holes, in r²SCAN). Between our thin slabs of one compound, the distance of the substrate's own lines from each other varies by up to about 0.4 eV (0.7 in SrTiO₃). No shift of a surface species from a free molecule was checked against measurements, and such a one also has the error of the face's vacuum level. The lines are for this coverage, and include the field of the species in the other cells. In three PBEsol tests outside metals, a quarter of the coverage moved a line by 0.14 to 0.37 eV, or 14 to 27% of the species' change to the vacuum level. A line also depends on its structure: bonds 0.02 Å shorter moved one molecule's Hf 4f by 0.22 eV.", "substrate": {"about": "Its own lines are of a hole on one atom near the clean slab's middle, which is only 7 Å under its outermost atoms, moved by their initial-state shifts to the mean of that element's atoms there.", "binding_energy_eV": {"Si 2p3/2": {"r²SCAN": 107.84, "HSE06": 107.87, "PBEsol": 107.58}, "O 1s": {"r²SCAN": 537.27, "HSE06": 537.23, "PBEsol": 537.22}}, "electronic_permittivity_in_the_slab's_middle_in_r²SCAN": 2.2, "change_of_the_vacuum_level_from_the_clean_face's_in_r²SCAN_eV": 0.36}, "lines": [{"line": "Al 2p3/2", "atom": "Al1", "which_is": "Al in AlMe3, bonded to 3 C, and to O of the surface", "atoms_like_it_with_itself": 1, "bond_lengths_ang": {"C": [1.96, 1.98, 1.99], "surface O": [2.01]}, "height_over_the_clean_face's_outermost_heavy_atom_ang": -1.6, "binding_energy_eV": {"r²SCAN": 77.24, "HSE06": 77.16, "PBEsol": 77.13}, "shifts": [{"from": "free AlMe3's Al bonded to 3 C", "eV": {"r²SCAN": -2.1, "HSE06": -2.15, "PBEsol": -2.19}, "initial-state_part_in_r²SCAN_eV": -1.04, "final-state_part_in_r²SCAN_eV": -1.06}], "in_r²SCAN": {"bader_charge_without_and_with_the_hole_e": [2.3, 2.39], "species'_gain_of_bader_electrons_with_the_hole": 0.16, "correction_for_the_hole's_images_already_included_eV": 2.15}}, {"line": "C 1s", "atom": "C2", "which_is": "C in AlMe3, bonded to 3 H and Al", "atoms_like_it_with_itself": 3, "bond_lengths_ang": {"H": [1.09, 1.1, 1.1], "Al": [1.98]}, "height_over_the_clean_face's_outermost_heavy_atom_ang": -0.5, "binding_energy_eV": {"r²SCAN": 287.68, "HSE06": 287.7, "PBEsol": 287.74}, "shifts": [{"from": "free AlMe3's C bonded to 3 H and Al", "eV": {"r²SCAN": -1.77, "HSE06": -1.78, "PBEsol": -1.8}, "initial-state_part_in_r²SCAN_eV": -0.88, "final-state_part_in_r²SCAN_eV": -0.89}], "in_r²SCAN": {"bader_charge_without_and_with_the_hole_e": [-0.71, -1.35], "species'_gain_of_bader_electrons_with_the_hole": 0.09, "range_of_the_like_atoms'_initial-state_shifts_from_this_one_eV": [-0.18, 0.22], "correction_for_the_hole's_images_already_included_eV": 2.21}}, {"line": "O 1s", "atom": "O3", "which_is": "surface O bonded to H and Si, and to Al of the species", "atoms_like_it_with_itself": 1, "bond_lengths_ang": {"H": [0.97], "Si": [1.67], "species Al": [2.01]}, "height_over_the_clean_face's_outermost_heavy_atom_ang": -3.4, "binding_energy_eV": {"r²SCAN": 538.89, "HSE06": 538.84, "PBEsol": 538.74}, "shifts": [{"from": "the substrate's own line", "eV": {"r²SCAN": 1.62, "HSE06": 1.61, "PBEsol": 1.51}, "initial-state_part_in_r²SCAN_eV": 1.41, "final-state_part_in_r²SCAN_eV": 0.21}], "in_r²SCAN": {"bader_charge_without_and_with_the_hole_e": [-1.53, -0.93], "correction_for_the_hole's_images_already_included_eV": 2.08}}], "agreement_of_the_functionals": {"shifts_whose_sign_they_agree_on": 3, "shifts_whose_sign_they_disagree_on": 0, "their_mean_span": "0.07 eV, or 4% of the shifts' mean size"}, "clean_face's_top_atoms'_binding_energies_in_r²SCAN_eV": ["C bonded to 3 H and Si, 0.0 Å deep: 289.00", "O bonded to H and Si, 3.3 Å deep: 537.76", "O bonded to 2 Si, 2.7 Å deep: 536.72", "C bonded to 3 H and Si, 0.8 Å deep: 288.84", "C bonded to 3 H and Si, 1.9 Å deep: 288.60"], "structure": {"about": "In Å, with z along the outward normal. The atoms with lines are numbered, and the rest of the species and the slab's nearest atoms follow.", "cell_ang": [[12.857, 0.0, 0.0], [-2.052, 12.692, 0.0], [0.0, 0.0, 23.0]], "atoms": ["Al1 0.00 0.00 0.00", "C2 -0.70 1.49 1.09", "O3 0.26 0.98 -1.74", "H -0.60 2.47 0.61", "H -0.22 1.59 2.07", "H -1.77 1.35 1.28", "C -1.34 -1.34 -0.51", "H -2.32 -0.91 -0.73", "H -1.49 -2.06 0.29", "H -1.05 -1.92 -1.39", "C 1.82 -0.76 0.22", "H 2.57 -0.18 -0.34", "H 2.19 -0.83 1.25", "H 1.81 -1.78 -0.18", "H -0.03 1.90 -1.69", "Si 0.39 0.32 -3.27", "H 3.50 -1.72 -1.32", "H -0.16 -3.42 1.24", "H -3.11 -0.92 1.44", "O -3.41 -0.37 -2.80", "H -3.58 -3.31 0.17", "H 1.92 1.90 0.83", "H 0.19 4.43 1.95", "O 0.29 -3.57 -2.73", "H 2.28 -4.18 0.42", "O 4.24 1.66 -1.06", "H 5.04 -0.69 0.23", "O 1.15 -1.08 -3.07", "O 1.25 1.33 -4.17", "O -1.06 0.08 -3.89", "H 1.85 3.39 -0.13", "O -2.27 -3.54 -3.21", "O -4.97 -1.58 -1.08", "H -4.06 1.24 -0.61", "H 4.25 0.84 2.07", "Si -1.07 -4.44 -2.62", "C -0.58 -4.36 1.61", "O 4.20 -2.25 -1.72"]}, "run_times": ["the ground state of a slab in VASP, in PBEsol and then r²SCAN and then HSE06, with its answer to a field (173 atoms): 1,365 s on 16 vCPUs (Intel Xeon).", "a core hole of a slab in VASP, in PBEsol and then r²SCAN and then HSE06, 3 runs (173 atoms): 874 to 1,012 s each on 16 vCPUs (AMD EPYC, Intel Xeon)."]}